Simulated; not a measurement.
{"material": "amorphous Sn₄₂In₃₁Ga₂₇ oxide", "nominal_atomic_percent": {"Ga": 9.96, "In": 11.44, "O": 63.1, "Sn": 15.5}, "how_its_cells_were_made": "The learned potential PET-MAD-S 1.6 cooled 6 melts of about 102 atoms (starting temperature 3400 to 3900 K) at 75 to 86 K/ps, with its pressure corrected to DFT's, to 45% of their starting temperature, and then to 300 K in a few ps. VASP, in r²SCAN+rVV10 without spin, then relaxed each glass's atoms and volume at 0 K. Springs kept the hot anions from pairing. So fast a quench leaves more disorder than a real glass has, and the composition may really crystallise or unmix.", "cell": "Number 5 of 6. One cell's values scatter about the glass's.", "atoms_in_the_cell": {"Ga": 10, "In": 12, "O": 63, "Sn": 15}, "structure": {"method": "A learned potential's quench, last relaxed in r²SCAN+rVV10 by our DFT code.", "cubic_cell_side_angstrom": 10.807, "positions_angstrom": {"Ga": [[1.85, 5.51, 4.18], [5.15, 5.42, 7.89], [3.01, 0.29, 8.12], [10.63, 5.24, 6.04], [3.32, 7.05, 2.15], [0.65, 1.3, 9.81], [6.49, 4.31, 10.62], [1.26, 2.48, 4.64], [3.74, 7.92, 9.35], [5.13, 10.69, 10.18]], "In": [[9.72, 6.91, 1.81], [6.4, 2.21, 2.02], [10.45, 10.55, 7.11], [3.96, 3.93, 2.82], [4.89, 0.22, 4.98], [7.01, 9.48, 7.37], [0.98, 6.33, 10.0], [0.97, 3.84, 1.16], [10.03, 0.85, 1.91], [8.2, 1.27, 9.76], [6.49, 4.44, 5.47], [1.15, 9.53, 3.9]], "O": [[3.57, 6.29, 3.97], [8.43, 7.94, 0.41], [6.02, 4.25, 3.38], [3.97, 9.72, 8.98], [10.16, 7.27, 8.87], [0.74, 10.24, 9.97], [1.17, 10.76, 1.98], [6.53, 0.17, 8.75], [8.48, 3.73, 5.38], [9.23, 6.59, 6.09], [2.24, 8.47, 2.46], [10.67, 2.19, 0.38], [7.72, 5.52, 9.82], [5.1, 3.6, 6.72], [3.48, 10.59, 0.66], [5.11, 6.8, 9.26], [10.19, 1.57, 8.48], [4.77, 1.64, 9.47], [0.25, 8.11, 0.48], [4.16, 0.94, 6.83], [6.91, 5.44, 7.26], [5.69, 8.9, 0.15], [9.89, 4.68, 7.73], [4.09, 10.13, 3.26], [2.02, 0.83, 4.3], [7.49, 2.8, 0.27], [5.45, 9.17, 5.97], [4.97, 3.53, 0.95], [9.76, 10.4, 3.58], [7.68, 2.56, 8.11], [5.1, 4.19, 9.3], [1.38, 6.22, 5.95], [6.03, 0.45, 0.96], [0.12, 2.66, 3.04], [1.66, 10.12, 7.35], [8.29, 9.5, 5.71], [5.16, 7.71, 2.65], [8.05, 7.72, 3.11], [0.1, 8.91, 5.8], [7.47, 7.88, 8.54], [8.28, 2.0, 3.1], [6.67, 10.54, 3.52], [2.29, 1.71, 9.14], [4.08, 6.52, 6.86], [0.35, 3.28, 6.04], [2.35, 5.34, 2.15], [2.53, 3.77, 4.36], [6.3, 6.48, 4.83], [2.09, 4.43, 10.16], [2.1, 7.48, 8.59], [2.95, 7.56, 0.22], [4.6, 1.9, 3.27], [10.73, 7.74, 3.47], [2.64, 2.52, 1.33], [2.84, 8.66, 5.24], [8.46, 5.16, 2.51], [9.56, 1.17, 5.88], [6.66, 1.1, 5.85], [9.02, 10.72, 0.3], [10.61, 5.43, 0.66], [6.16, 5.91, 0.98], [10.75, 5.12, 4.12], [9.01, 9.99, 8.43]], "Sn": [[6.74, 7.27, 10.36], [9.69, 9.02, 10.05], [5.77, 1.93, 7.63], [3.03, 0.84, 2.4], [3.6, 3.1, 10.23], [9.41, 2.82, 7.06], [4.59, 7.52, 5.24], [6.69, 6.21, 2.88], [8.56, 6.21, 8.07], [5.68, 9.6, 2.08], [9.32, 3.76, 3.57], [8.19, 0.42, 4.59], [1.86, 9.32, 0.66], [1.73, 8.06, 6.75], [9.24, 8.06, 4.73]]}}, "density": {"method": "The volume that VASP's r²SCAN+rVV10 gave after the learned potential's quench.", "known_error": "It was 4% from the measured density (root mean square) in 45 oxide glasses and dense films.", "g_per_cm3": 6.4}, "thermal_conductivity": {"method": "Calculated by the harmonic theory of Allen and Feldman, in r²SCAN+rVV10 without spin, by our plane-wave PAW DFT code. That relaxed the cell's atoms again at its volume, to 0.003 eV/Å, and found its force constants by perturbation theory, at 500 eV and Γ. They were interpolated to 4×4×4 wavevectors, with the long-ranged forces of the Born charges. A mode's diffusivity sums its couplings to the others by the heat flux, and we gave that sum's delta function a Gaussian's standard deviation of 1.1 meV, which is four spacings of the lower half of the modes. The modes have Bose–Einstein statistics, and the structure is frozen at every temperature. Anharmonicity, the long free paths of sound waves, any electrons' heat and a film's interfaces are left out.", "known_error": "It usually reads low, and it failed its check on films. For about 55 bulk oxide glasses at room temperature, it gave a median 0.8 of the measured value, and 0.65 to 1.1 for eight in ten. About a quarter of those were measured as diffusivities, which we multiplied by our own heat capacities. For 19 oxide and nitride films the median was 0.8 too, but that range was 0.5 to 1.6, and it predicted the changes between one laboratory's films no better than assuming none. In–Zn and In–Ga–Zn oxides read 0.45 to 0.75, and no oxide of Hf or Zr could be checked. Other temperatures are nearly unchecked, and the cold values can be much lower still, as Si₃N₄'s was at 100 K.", "at_300_k_w_per_m_k": 0.818, "along_x_y_and_z_at_300_k_w_per_m_k": [0.787, 0.857, 0.81], "by_temperature_w_per_m_k": {"100 K": 0.441, "150 K": 0.588, "200 K": 0.692, "250 K": 0.766, "300 K": 0.818, "400 K": 0.882, "500 K": 0.917, "600 K": 0.938}}, "dielectric_response": {"method": "Perturbation theory in r²SCAN+rVV10 by our DFT code, on a shifted 2×2×2 mesh, with the ions' part from the harmonic modes at Γ. One soft mode can dominate that part in a cell.", "known_error": "These weren't themselves checked against measurements. In 356 oxide cells both constants were a median 2% above those of a method in VASP, whose static constant erred by about 25% against measured oxides. That one was 1.6 to 1.8 times too high for five of nine films with much La or Zr, and only 0.4 to 0.6 of the four highest measured constants, those of Nb₂O₅, SrTa₂O₆, LaLuO₃ and a bismuth borate.", "electronic_dielectric_constant": 4.16, "static_dielectric_constant": 13.4, "mean_born_charges_e": {"Ga": 3.04, "In": 3.33, "O": -2.08, "Sn": 4.04}}, "run_times": ["r²SCAN+rVV10 relaxation, perturbation theory with a field and Allen–Feldman sums in our DFT code (100 atoms): 686 s on 16 vCPUs (AMD EPYC)."]}